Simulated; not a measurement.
{"formula": "Ag2ZrTi2S6", "space_group": "P-31m", "property": "plasma frequency and Fermi velocity", "method": {"name": "r²SCAN", "program": "The DFT code and BoltzTraP2 26.3.1", "known_error": "In our tests on 28 metals, its plasma frequencies missed the measured ones by 13% in the median and were mostly too high, most of all in the magnets Fe and FeSn, at 1.7 and 2.6 times the measured."}, "notes": ["BoltzTraP2 interpolated the bands from 165 irreducible k-points. The sums over the Fermi surface are at 300 K, without spin–orbit coupling. The plasma frequency is Drude's, unscreened. All electrons are taken to have one mean free path λ, which isn't calculated. Correlations that make electrons heavier are left out.", "These are the figures of the magnetic order that is given, and can change much with that order.", "The remaining notes are on the crystal's structure and ground state.", "Without a U, r²SCAN can turn an insulating sulfide or selenide with moments into a metal, as r²SCAN did GaV₄S₈ in our tests, though most such metals had no gap in HSE06 either.", "r²SCAN can give a metal moments that are too large, or that the real one lacks, and can choose the wrong order."], "structure": {"cell": {"a": 6.201, "c": 6.463}, "sites": [["Ag", "2c", "1/3", "2/3", 0], ["Zr", "1b", 0, 0, 0.5], ["Ti", "2d", "1/3", "2/3", 0.5], ["S", "6k", 0.3394, 0, 0.2775]], "relaxed_in": "r²SCAN", "starting_structure": "a calculated one from the Alexandria database"}, "values": {"plasma_frequency_eV": 1.89, "rms_fermi_velocity_1e5_m_per_s": 2.43, "resistivity_times_mean_free_path_1e-16_ohm_m2": 36.9, "lowest_plasma_frequency_eV": 0.35, "highest_plasma_frequency_eV": 2.3, "resistivity_times_mean_free_path_along_best_axis_1e-16_ohm_m2": 24.9, "resistivity_times_mean_free_path_along_worst_axis_1e-16_ohm_m2": 982}, "ground_state": {"method": "r²SCAN", "program": "dft", "energy_above_hull_meV_per_atom": 62, "magnetic_order": "antiferromagnetic"}, "notes_on_the_results": {"notes": ["The plasma frequency is 2.30 eV in the ab plane and 0.35 along c, with a root mean square of 1.89. On their own k-mesh, these sums have 0.45 states per eV and atom at the Fermi level.", "The resistivity times λ is 24.9 × 10⁻¹⁶ Ω m² in the ab plane and 982 along c, with a harmonic mean of 36.9."]}, "run_times": {"this_property": ["r²SCAN single point with band energies, 5 runs (22 atoms, 256 k-points, spin-polarised): from 28 s (bands at 35 k-points) to 1.9 min (bands at 320 k-points) on 16 vCPUs (AMD EPYC), summing to 5.7 min.", "BoltzTraP2, band interpolation and Boltzmann transport, 3 runs (22 atoms, 12 bands): from 4 s (35 irreducible k-points) to 5 s (68 irreducible k-points) on 4 vCPUs (Intel Xeon), summing to 13 s.", "Together these used 92 vCPU-minutes."]}}